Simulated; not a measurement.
{"formula": "Y2CoRhGa4", "space_group": "Amm2", "property": "magnetic ground state among collinear orders", "method": {"name": "r²SCAN", "program": "dft", "known_error": "On metals of V to Ni other than oxides and halides in our tests, it told rightly whether a magnet has a net moment or is an antiferromagnet in 82 of 96, made strong magnets' net moments 14% too large on average, and gave moments to 13 of 22 that have no magnetic order. Its competing phases and elements may have used any of our builds. Put on one zero, their energies agreed within 0.13 meV per atom in nine of ten, but about one magnetic run in fifty ended in another state."}, "notes": ["The moments are spins alone, and a site's is that within a sphere whose radius is about 0.4 of its atom's shortest bond.", "r²SCAN puts the magnetic metals Cr, Fe and Co too low in energy beside many of their compounds, so one that has been made can seem unstable, most of all where that element is among its competing phases.", "Plain r²SCAN's moments in the antiferromagnetic metals that we tested were about right where the measured ones are large, but 1 to 2 μB too high where those are about 2 μB or less. Plain r²SCAN also gives moments, small or large, to many metals that have no magnetic order."], "caution": "Some of these results are doubtful; see the notes after them.", "values": {"magnetic_order": "antiferromagnetic", "kind_of_order_is_decided_in_this_method": true, "net_moment_μB_per_formula_unit": 0.0, "site_moments_μB": {"Co": [1.19, -1.19]}, "list_of_orders": [{"order": "the ground state's order (spins opposed in all of the Co–Co pairs at 4.19 Å, half at 5.47 Å and all at 6.68 Å)", "energy_meV_per_magnetic_atom": -18.0}, {"order": "spins opposed in none of the Co–Co pairs at 4.19 Å, all at 5.47 Å and none at 6.68 Å", "energy_meV_per_magnetic_atom": -13.1}, {"order": "parallel spins (0.9 μB on Co)", "energy_meV_per_magnetic_atom": 0}, {"order": "spins opposed in none of the Co–Co pairs at 4.19 Å, all at 5.47 Å and all at 6.68 Å", "energy_meV_per_magnetic_atom": 0.1}]}, "structure": {"cell": {"a": 6.669, "b": 4.205, "c": 10.098}, "sites": [["Y", "2a", 0, 0, 0], ["Y", "2b", 0.5, 0, 0.1524], ["Co", "2a", 0, 0, 0.2873], ["Rh", "2b", 0.5, 0, 0.8711], ["Ga", "4c", 0.1887, 0, 0.7173], ["Ga", "4c", 0.2993, 0, 0.4333]], "relaxed_in": "r²SCAN", "starting_structure": "a calculated one from the Open Quantum Materials Database"}, "ground_state": {"method": "r²SCAN", "program": "dft", "energy_above_hull_meV_per_atom": 54}, "notes_on_the_results": {"notes": ["By their coarse meshes of k-points, the list's energies can be several meV off.", "Spins are opposed in all of the Co–Co pairs at 4.20 Å and in half at 5.47 Å. The spins form alternating (111) layers, 3.4 Å apart.", "This is the lowest state found from seven collinear starts. The list's distances and energies, per Co, are from rougher runs with fewer k-points, on the structure relaxed from parallel spins. With the two compared states relaxed and with the full k-points, this state lies 21 meV per Co below parallel spins. The list leaves out further states, from +9.5 up.", "By our own fit to the orders' energies, the couplings compete. So a non-collinear order, which this search leaves out, may be lower."]}}